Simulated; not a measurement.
{"fragment": "CH2CO", "formula": "C2H2O", "face": "Ru(10-11)", "about": "Part of a network of reactions for the thermal atomic layer deposition of Ru on itself. The slab was cut from the crystal at rev-vdW-DF2's lattice (a = 2.711, c = 4.276 Å), and is 6.5 Å thick, with its lowest 50% of atoms held. In rev-vdW-DF2 its surface energy is 10% above that of the lowest face that was tried, (0001). In rev-vdW-DF2's tests of this slab with Cl, CO and an adatom, a finer k-mesh than the energies' moved an energy of adsorption by up to 0.02 eV (1.0%), a wider cell (where the site was the same) by 0.008 eV (0.4%), and more held layers by 0.09 eV (4.8%), where the percentages are of those energies' mean size.", "method": "Plane-wave PAW DFT. rev-vdW-DF2 made the structures and vibrations, from starts that learned potentials proposed, and r²SCAN+rVV10, optB88-vdW and RPBE are single points on those structures. optB88-vdW is close kin to rev-vdW-DF2, so their agreement shows little, and RPBE has no dispersion, so it binds large fragments too weakly. A star marks what is adsorbed. Each fragment is alone in its cell on a clean face, where a film that grows is crowded and rough. Energies are electronic, with no zero-point energy unless they say so. The slab is Ru56, with its lowest 28 atoms held, in a cell of 0.93 nm² by 22.5 Å, with a dipole correction. Its k-mesh is 2×2 shifted for structures and 3×3 for energies, which are extrapolated from a Gaussian smearing of 0.2 eV. Each energy had a search for lower electronic states. rev-vdW-DF2's also tested for a magnet, and the other methods have spin only where it found one. Free molecules and solids were relaxed in rev-vdW-DF2 too, in cells and meshes of their own, and each method has one cutoff for them and the slab. Atoms count as bonded within 1.22 times the sum of their covalent radii plus 0.1 Å, and hollows of different stacking aren't told apart. Wavenumbers are with the slab held still, so by the reduced mass the stretch of a bond to one of its atoms is too low, by up to about half where that atom is much the lighter.", "search": "The learned potential PET-MAD relaxed 112 starts, which were made by docking it at random sites. It then tried 64 changes to the lowest. Another learned potential relaxed 144 more starts. DFT relaxed 4 of the proposed structures.", "known_errors": ["Against 9 binding energies of H, O and small molecules on Ru, Rh and Ir, derived from measurements, the mean absolute error was 0.33 eV (29% of the mean size) in rev-vdW-DF2, 0.49 (43%) in r²SCAN+rVV10, 0.33 (29%) in optB88-vdW and 0.29 (25%) in RPBE. In rev-vdW-DF2, all of them were too strong. RPBE's error is mostly that of NH₃ and two alkanes, which it binds too weakly or not at all. In rev-vdW-DF2, 7 differences between them of over 0.2 eV (0.61 on average) were 25% off, and 100% had the right sign. So rev-vdW-DF2 missed our pass mark (0.2 eV and 25%, with differences under 50% off and 85% right in sign). Trends between faces are barely tested. No measured case had a halogen, a precursor or a large ligand, or was on Mo or a compound.", "A random 75 early fragments were searched again, about three times as hard and from another seed. In rev-vdW-DF2 that found a state over 0.1 eV lower (3% of a mean formation energy) in 6 of them, by at most 0.8 eV. The larger ones among them had had about 50 to 65 starts on PET-MAD, where later ones have 112."], "adsorption_energy_eV": {"reaction": "CH2CO(g) → CH2CO*", "rev-vdW-DF2": -2.58, "r²SCAN+rVV10": -2.88, "optB88-vdW": -2.49, "RPBE": -1.5, "range": "1.38 eV, 58% of their mean size (0.39 eV without RPBE)", "signs": "agree"}, "formation_energy_eV": {"reaction": "2 CH4(g) + H2O(g) → CH2CO* + 4 H2(g)", "rev-vdW-DF2": 1.29, "r²SCAN+rVV10": 1.41, "optB88-vdW": 1.29, "RPBE": 2.45, "range": "1.16 eV, 72% of their mean size (0.12 eV without RPBE)", "signs": "agree"}, "desorption": {"about": "Whole, by detailed balance with an ideal gas, assuming that every collision sticks with no barrier, on 15 sites a nm². It may react sooner. The adsorbate's atoms vibrate harmonically on a rigid slab, with imaginary modes and those under 50 cm⁻¹ raised to that, which understates the entropy of what is loosely bound.", "°C": [200, 300, 400], "rev-vdW-DF2_zero_point_change_on_adsorbing_eV": 0.08, "free_energy_of_adsorption_at_10_Pa_eV": {"rev-vdW-DF2": [-1.18, -0.9, -0.62], "r²SCAN+rVV10": [-1.48, -1.2, -0.92], "optB88-vdW": [-1.1, -0.82, -0.54], "RPBE": [-0.1, 0.18, 0.46]}, "log10_rate_constant_per_s": {"rev-vdW-DF2": [-8.5, -3.9, -0.6], "r²SCAN+rVV10": [-11.7, -6.5, -2.9], "optB88-vdW": [-7.6, -3.1, 0.0], "RPBE": [3.0, 5.6, 7.5], "range": [14.7, 12.1, 10.4], "range_without_RPBE": [4.1, 3.4, 2.9]}}, "in_rev-vdW-DF2": {"bonded": "C to 1 Ru; C to 2 Ru; O to 2 Ru", "bonds_to_the_slab_Å": {"C1–Ru(s)": [2.24], "C4–Ru(s)": [2.05, 2.17], "O5–Ru(s)": [2.1, 2.15]}, "own_bonds_Å": {"C1–H2": 1.09, "C1–H3": 1.1, "C1–C4": 1.42, "C4–O5": 1.37}, "bader_charge_e": -0.77, "bader_charges_e": {"C1": -0.13, "H2": 0.06, "H3": 0.04, "C4": 0.26, "O5": -1.0}, "work_function_eV": {"clean": 5.2, "with_it": 5.0}, "d_band_centre_of_the_bonded_atoms_when_clean_eV": -1.38, "largest_move_of_a_slab_atom_Å": 0.1, "wavenumbers_cm-1": "184 224 281 328 374 481 582 683 865 880 1054 1215 1396 2997 3113", "poses_and_their_eV_above_it_on_the_structures_mesh": [["C to 1 Ru; C to 2 Ru; O to 2 Ru", 0.0], ["C to 1 Ru; C to 2 Ru; O to 2 Ru", 0.04], ["C to 1 Ru; C to 2 Ru; O to 2 Ru", 0.12], ["C to 1 Ru; C to 3 Ru; O to 1 Ru", 0.33]], "structure_Å": "C1 0.00 0.00 2.00; H2 -0.20 -1.02 2.33; H3 0.74 0.56 2.59; C4 -1.02 0.74 1.34; O5 -0.99 2.11 1.42; Ru(s) 0.25 -0.07 -0.22; Ru(s) -2.43 -0.08 0.09; Ru(s) 0.24 2.64 -0.25; Ru(s) -2.49 2.68 0.07"}, "run_times": ["a search for a fragment's poses with the learned potential PET-MAD (61 atoms): 230 s on 16 vCPUs (AMD EPYC).", "relaxations with a learned potential, and not DFT (61 atoms): 21 s on one shared H100.", "rev-vdW-DF2 relaxation of a slab, 5 runs (56 to 61 atoms): 27 to 105 s each on 16 vCPUs (AMD EPYC).", "rev-vdW-DF2 single point on a slab, with a search for lower electronic states, 3 runs (56 to 61 atoms): 19 to 218 s each on 16 vCPUs (AMD EPYC).", "r²SCAN+rVV10 single point on a slab, with a search for lower electronic states, 2 runs (56 to 61 atoms): 134 to 151 s each on 16 vCPUs (AMD EPYC).", "optB88-vdW single point on a slab, with a search for lower electronic states, 2 runs (56 to 61 atoms): 35 to 45 s each on 16 vCPUs (AMD EPYC).", "RPBE single point on a slab, with a search for lower electronic states, 2 runs (56 to 61 atoms): 31 to 65 s each on 16 vCPUs (AMD EPYC, Intel Xeon).", "rev-vdW-DF2 force constants of an adsorbate by finite differences in the DFT code (61 atoms): 541 s on 16 vCPUs (Intel Xeon)."]}